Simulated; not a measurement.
{"formula": "Cu2InAlS4", "space_group": "I-42m", "property": "point defect", "of": {"defect": "In vacancy"}, "method": {"name": "HSE06 supercell at one k-point, with the atoms held where r²SCAN left them after a search in PBEsol, and corrected for its size", "program": "VASP 6.6.1, with our DFT code for the band gap and the permittivities, and pydefect 0.10.1 for the correction", "known_error": "This sort of defect wasn't checked systematically, but donors' levels deeper than 0.1 eV were 0.3 eV from measured ones on average, and anion vacancies' 0.5 eV."}, "notes": ["Charges from +1 to −3 were calculated, in a supercell of 48 atoms whose images lie 10.1 Å apart. There, at one mean-value k-point, away from Γ, VASP relaxed 30 defect structures with PBEsol, and then, with r²SCAN, the best at each charge that the defect held. A relaxation stops, often at its first step in the second functional, once it is predicted to gain under 4 meV more in the first or 8 meV in the second, and that gain is counted. One that runs out of steps may have up to 50 meV left. The size correction (after Kumagai and Oba) uses a static permittivity of 8.7 to 9.8 by axis.", "At a charge of −1 or above, the vacancy's holes can bond the anions around it in many ways. So further starting structures brought those anions together, or moved one towards the empty site. The most promising new structures, if any, were also relaxed in r²SCAN, and count where it finds them clearly lower. A still lower one isn't ruled out.", "Only the nearest neighbours are listed, so longer bonds may be left out.", "The remaining notes are on the crystal's structure and ground state.", "r²SCAN puts Cu's and Ag's filled d levels too high, so such a compound's gap is typically 0.6 to 1.1 eV too narrow, and can close."], "caution": "Some of these results are doubtful; see the notes after them.", "values": {"host_band_gap_eV": 1.76, "stable_charges": null, "transition_levels": [{"charges": "0/-2", "above_valence_band_eV": null, "below_conduction_band_eV": null}, {"charges": "-2/-3", "above_valence_band_eV": null, "below_conduction_band_eV": null}]}, "structure": {"cell": {"a": 5.416, "c": 10.739}, "sites": [["Cu", "4d", 0, 0.5, 0.25], ["In", "2a", 0, 0, 0], ["Al", "2b", 0, 0, 0.5], ["S", "8i", 0.2325, 0.2325, 0.3689]], "relaxed_in": "r²SCAN", "starting_structure": "a calculated one from the Alexandria database"}, "ground_state": {"method": "r²SCAN", "program": "our DFT code", "energy_above_hull_meV_per_atom": 4, "magnetic_order": "none"}, "notes_on_the_results": {"notes": ["VASP then ran HSE06 on five of the defect's structures and on the perfect cell, with the atoms held. Those are the states that were stable in r²SCAN or might become so, and the hybrid hasn't tested any other charge. The valence-band top is the perfect cell's highest level, moved by r²SCAN's step from its k-point to the true top, and the gap of 1.8 eV is HSE06's by our DFT code.", "At a charge of −1 it was run only without spin, between two states that have spin. So a lower state there may have been missed, and the level that skips it isn't settled.", "A carrier that is widely spread in r²SCAN isn't shown to be localised in the hybrid. In so small a cell its exchange with itself and the size correction then make its level too deep, so that isn't settled. In our tests such acceptors came out 0.15 to 0.35 eV deeper than measured.", "As the Fermi level rises through the gap, the defect's charge seems to go from 0 to −2, then −3. (0/−2) isn't settled, and came out 0.55 eV above the valence-band top and 1.21 eV below the conduction-band bottom. It takes more than one electron at once, but there the charge −1 lies 0.03 eV higher, so near that a negative U isn't shown. (−2/−3) isn't settled, and came out 1.30 eV above the valence-band top and 0.46 eV below the conduction-band bottom. No positive state was found to be stable in the gap (though the crossing (+1/0) lies only 0.39 eV inside the valence band).", "Counting from the valence-band top, the study from r²SCAN's energies, in the same gap, has (+1/0) at 0.07 eV; (0/−1) at 0.29 eV; (−1/−2) at 0.74 eV; (−2/−3) at 1.01 eV. Not all of that study's levels are settled.", "At a charge of −3, its 4 nearest S (at first 2.49 Å away) move about 0.1 Å inwards. At a charge of −2, with one unpaired electron, its 4 nearest S (at first 2.49 Å away) move about 0.1 Å inwards. At a charge of 0, with one unpaired electron and 68% of the atoms' spin on four Cu and two S, one S atom nearby moves 1.0 Å towards the site, and then has 1 S at 2.16 Å, 1 Cu at 2.28 Å and 1 Al at 2.32 Å, while one other S atom moves 0.9 Å towards the site.", "The study in r²SCAN has these doubts, which the hybrid hasn't tested. With the Fermi level at the valence-band top, Al on In's site and a distant vacancy of Al together cost 1.0 eV less, so there this vacancy may turn into such a pair. With the Fermi level at the conduction-band bottom, Cu on In's site and a distant vacancy of Cu together cost 1.6 eV less, so there this vacancy may turn into such a pair."]}, "run_times": {"this_property": ["Our DFT code, r²SCAN single point (8 atoms, 75 k-points): 8 s on 4 vCPUs (AMD EPYC).", "Our DFT code, HSE06 single point with band energies (8 atoms, 5×5×5 k-mesh, bands at 1 k-point): 44 s on 16 vCPUs (AMD EPYC).", "Our DFT code, r²SCAN single point with band energies (8 atoms, 147 k-points, bands at 4 k-points): 9 s on 4 vCPUs (AMD EPYC).", "Our DFT code, r²SCAN DFPT Γ-point phonons, permittivity and Born charges with their ground state (8 atoms, 147 k-points, 9×9×9 k-mesh for the density and further k-points of its own for the field's response): 49 s on 16 vCPUs (AMD EPYC).", "pydefect, finite-size charge corrections, 34 runs: 1 to 3 s each on 4 vCPUs, summing to 72 s.", "Its runs, timed or not, include those on the perfect crystal, and the semilocal search for the defect's structures."]}}